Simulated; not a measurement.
{"formula": "CaTi2O4", "space_group": "Cmcm", "property": "magnetic ordering temperature, exchange couplings and magnons", "method": {"name": "r²SCAN linear response, with a classical Monte Carlo", "program": "The DFT code and UppASD 6.0.2", "known_error": "On insulators it came within a fifth of the measured ordering temperature for 10 of 16 in our first test, but within a quarter for only 3 of 11 in a second, where it gave 0.5 to 5 times the measured one."}, "notes": ["The spins are turned slightly, with all the electrons free to relax, and the energy is mapped on E = −Σ J e·e over pairs of unit vectors, so a positive J favours parallel spins.", "The magnons are from linear spin-wave theory without anisotropy.", "The response is on a k-mesh of 96 points, with 292 empty bands and a smearing of 0.05 eV.", "The response leaves out the U with which the crystal was relaxed.", "The Curie–Weiss temperature is much rougher than an ordering temperature, and can have the wrong sign where couplings compete.", "A coupling's neighbours are the number of such pairs that an atom of its first site has, on average.", "With the same couplings, quantum spins S would have mean-field and Curie–Weiss temperatures (S + 1)/S times as large as these classical ones.", "The remaining notes are on the crystal's structure and ground state.", "r²SCAN+U can choose the wrong magnetic order, or give one to a crystal that really has none.", "A U can give moments to a compound with one d electron that really has none, as it does the metal SrVO₃, and VO₂, whose ions really pair."], "caution": "Some of these results are doubtful; see the notes after them.", "structure": {"cell": {"a": 3.094, "b": 10.024, "c": 9.987}, "sites": [["Ca", "4c", 0, 0.1142, 0.25], ["Ti", "8f", 0, 0.368, 0.0678], ["O", "4a", 0, 0, 0], ["O", "4c", 0, 0.4408, 0.25], ["O", "8f", 0, 0.2722, 0.6072]], "relaxed_in": "r²SCAN+U (U = 1.4 eV on Ti)", "starting_structure": "a measured one from the Crystallography Open Database"}, "values": {"neel_temperature_K": null, "mean_field_temperature_K": 411, "curie_weiss_temperature_K": -293, "model_keeps_the_order": true, "magnon_bandwidth_meV": 309, "fastest_magnon_speed_km_per_s": 98, "slowest_magnon_speed_km_per_s": 15, "mean_spins_with_what_they_induce_μB": {"Ti": 0.75}, "chief_couplings": [{"pair": "Ti–Ti", "distance_Å": 2.97, "neighbours": 1, "spins": "opposed", "J_meV": -51.9}, {"pair": "Ti–Ti", "distance_Å": 3.09, "neighbours": 2, "spins": "opposed", "J_meV": -20.3}, {"pair": "Ti–Ti", "distance_Å": 3.13, "neighbours": 2, "spins": "half opposed", "J_meV": 1.6}, {"pair": "Ti–Ti", "distance_Å": 3.64, "neighbours": 1, "spins": "opposed", "J_meV": -0.09}, {"pair": "Ti–Ti", "distance_Å": 4.29, "neighbours": 2, "spins": "parallel", "J_meV": 4.7}, {"pair": "Ti–Ti", "distance_Å": 5.25, "neighbours": 4, "spins": "half opposed", "J_meV": 0.5}, {"pair": "Ti–Ti", "distance_Å": 6.86, "neighbours": 1, "spins": "opposed", "J_meV": -1.4}, {"pair": "Ti–Ti", "distance_Å": 6.86, "neighbours": 1, "spins": "opposed", "J_meV": -1.0}]}, "ground_state": {"method": "r²SCAN+U", "program": "dft", "energy_above_hull_meV_per_atom": 0, "magnetic_order": "antiferromagnetic"}, "notes_on_the_results": {"notes": ["In this calculation it is an insulator.", "All of one atom's couplings add up to: Ti +107 meV. In such a sum each counts as positive where it favours this order. The model fades them out between 7 and 14 Å, and each sum is of the faded ones, though the chief couplings are given whole. In the model, parallel spins lie 91 meV per spin above this order, with the structure held.", "In the model this order is stable against every small turn, so no spiral, canting or other order lies lower.", "In a classical Monte Carlo (UppASD) it orders at 54 K, against 411 K in mean field. Its couplings of over a twentieth of the strongest join the spins only into chains. The Monte Carlo's figure then rests on what little holds the order together, and on the shape of the sample that was simulated, so it isn't given as a value. Whether and where the real crystal orders would also depend on quantum fluctuations and on the anisotropy, which is left out.", "The remaining notes are on the crystal's structure and ground state.", "Only estimates put some other structures of this formula higher, so one may still be lower. They rest on stored DFT results in the DFT code's r²SCAN+U+rVV10, shifted by a fit to the scale of the DFT code's r²SCAN+U. Only the shift depends on structures that a learned potential relaxed.", "The lowest calculated mixture of competing phases rests on the fitted energy of Ti, with which that metal's compounds are usually off by 0.1 eV for each of its atoms, and seldom by over 0.3. Alloys and other metal-rich compounds of Ti are left out in r²SCAN+U, and one of them might lower the mixture."]}, "run_times": {"this_property": ["r²SCAN single point (28 atoms, 48 k-points, spin-polarised, light settings): 11 s on 16 vCPUs (AMD EPYC).", "r²SCAN single point with exchange couplings (28 atoms, 96 k-points, spin-polarised): 35 min on 16 vCPUs (Intel Xeon).", "UppASD, classical Heisenberg Monte Carlo temperature scan with the model's ground state and spin waves (8 spins and 1,192 couplings per cell, supercells of some thousands of spins): 38 s on 16 vCPUs (Intel Xeon).", "Together these used 9.6 vCPU-hours."]}}